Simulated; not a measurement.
{"formula": "AlN", "crystal": "AlN", "space_group": "P6_3mc", "property": "how much a point defect lowers the lattice thermal conductivity", "of": {"defect": "Er on Al's site", "site": "2b (0.3333, 0.6667, 0.0017)", "charge": 0, "unpaired_electrons": 0, "guest's_distance_from_that_site_in_r²SCAN_Å": 0.06, "masses_amu": {"Er": 167.3, "Al": 27.0}, "1e20_per_cm3_as_percent_of_the_atoms": 0.1}, "series": ["Defects on Al's site in AlN, at a charge of 0, as scatterers of heat", "Er on Al's site in AlN, at each charge, as a scatterer of heat", "Er on Al's site in different crystals, at a charge of 0, as a scatterer of heat"], "method": {"programs": "VASP 6.6.1 for the forces, phono3py 4.13 for three-phonon scattering and the Boltzmann equation, FourPhonon 1.3 for four-phonon scattering, and our own scripts for the sum over the three lowest branches, isotope scattering (by Tamura's formula), relaxations, force constants and T-matrix", "steps": ["The defect's spin and starting structure were taken from a separate search of ours in VASP, among several structures. By that search's energies in r²SCAN, set against HSE06's band edges, this is its stable charge for Fermi levels from 0.44 to 5.6 eV above the valence-band top, in a gap of 5.6 eV.", "It was relaxed in r²SCAN in supercells of 72 and 192 sites, and from r²SCAN's structure in HSE06 and in PBEsol in 72, each at that method's own lattice constants. Since one k-point can distort a defect in the small supercell, r²SCAN relaxed it there with 3 symmetric ones, and the force that one alone then leaves was taken out of the other two methods' relaxations. Its distances and stretching constants are given for the large supercell in r²SCAN, and for the small one in the other two.", "In each of those, force constants were calculated for the guest and its first neighbours, and for any far-moved or spin-bearing atoms and their neighbours, by moves of ±0.02 Å, with symmetry used for equivalent atoms. In r²SCAN's small supercell that was done for the nearest 18 atoms, out to about the second neighbours, and every method takes the outer ones' part from there. HSE06 and PBEsol take the change from the small supercell to the large one from r²SCAN. Further out, to about 9 Å, the change in the force constants comes from the defect's strain and the pure crystal's third-order constants.", "Each phonon's rate of scattering is the T-matrix's, which holds to all orders for one defect in an endless crystal (after Mingo and others, 2010). It's averaged over the defect's orientations, multiplied by the concentration, and added to the phonon's other rates. A rate that is given for a frequency is a weighted mean over the phonons within about 12% of it, each scaled to it as the fourth power (or within about 20% and as the square, for the pure crystal's). So near a sharp resonance it can be far from the rate at that very frequency. Mass and bonds interfere, so their separate parts don't add up to the whole. A resonance here is a frequency at which one scattering channel's phase shift rises through an odd multiple of π/2, where that channel scatters as strongly as it can. It may be sharp or very broad, and is counted only if the shift goes on by at least 0.1π before it falls back. The shifts are found with the crystal's spectrum smoothed over about 0.2% of its highest frequency, so a resonance that needs a sharper feature of that spectrum, such as a flat band's edge, isn't counted. In 200 tests on coarser grids of frequencies and wavevectors, 96% gave the same result within 3%. In the others the lowest resonance moved by up to 60%, or was found on only one grid.", "The pure crystal was relaxed in each method, at 0 K and with no thermal expansion. HSE06's was relaxed in r²SCAN with the hybrid's change in the forces and stress added, as found in a supercell of 72 atoms.", "Its harmonic force constants come from moving each atom by ±0.02 Å, in r²SCAN in a supercell of 192 atoms. HSE06's and PBEsol's are those, plus the method's own difference from r²SCAN in 72 atoms. Each supercell has one k-point, away from Γ, and a cutoff of 420 eV. The dipoles' long-range part has VASP's Born charges in PBEsol, and the electronic permittivity in r²SCAN from our DFT code. It's multiplied by 1.01 in HSE06 and 0.92 in PBEsol, as fitted to their distant force constants.", "Its third- and fourth-order constants were fitted to the forces in small, randomly shaken supercells, in r²SCAN and in PBEsol. HSE06 has no fit of its own. It takes r²SCAN's, with the third order multiplied by 0.99, the ratio of the two methods' cubic forces in one shaken supercell.", "The conductivity is the lattice's alone, with three-phonon, four-phonon and natural isotope scattering, and is a mean over directions unless one is named. Relaxation times were summed over a mesh of 10,625 wavevectors, except in the three lowest branches, which our own script summed over 6,000 distinct ones that crowd towards Γ. There the three- and four-phonon rates are interpolated, with the three-phonon ones near Γ calculated on meshes two and four times as fine. For longer waves than were calculated, both are taken to fall as the square of the frequency. What the full solution of the Boltzmann equation adds to the relaxation times' result was taken from a mesh of 2,025 wavevectors, and the tunnelling between branches was added."], "known_error": "This method missed our pass mark against measurements at 300 K. For 11 impurities that give few free carriers, r²SCAN's added thermal resistivity is typically off by a factor of 1.6, either way, where the mark was 1.5. The worst three are off by 2.5 to 3, and the conductivity itself typically by 22%. Of 21 pairs of their samples that differ clearly, 15 are in the right order. A twelfth impurity gave no result. The change in the force constants is cut off beyond the nearest atoms, in every method alike. Against r²SCAN's own forces for a frozen sound wave, on ten dopants, that put the bonds' part of the scattering off by about 10% in the middle of the acoustic band, and by a typical factor of 1.5 (2.7 at worst) at the lowest frequencies tested, either way. Against published calculations of 12 defects, r²SCAN's added resistivity is within 40% for nine. For three shallow dopants it's about two to four times smaller than theirs, which we haven't explained."}, "results": {"r²SCAN": {"mean_conductivity_at_300_K_W_per_m_K": {"pure": 339, "1e17 per cm³": 335, "1e18 per cm³": 312, "1e19 per cm³": 239, "1e20 per cm³": 112, "1e21 per cm³": 28.9}, "defects_per_cm3_that_lower_it_by": {"a tenth": 1.4e+18, "half": 3.7e+19}, "with_1e20_defects_per_cm3": {"fall_at_300_K_percent": 67, "added_thermal_resistivity_at_300_K_m_K_per_kW": 6.0, "conductivity_at_300_K_with_part_of_the_scattering_W_per_m_K": {"the change of mass alone": 121, "the change of the bonds alone": 186}, "other_conductivities_W_per_m_K": {"across c, at 300 K": {"pure": 347, "with_defects": 111}, "along c, at 300 K": {"pure": 324, "with_defects": 114}, "at 200 K": {"pure": 724, "with_defects": 137}, "at 400 K": {"pure": 219, "with_defects": 93.2}, "at 600 K": {"pure": 129, "with_defects": 69.3}, "with boundaries that limit free paths to 20 nm, at 300 K": {"pure": 36.8, "with_defects": 29.1}, "with boundaries that limit free paths to 100 nm, at 300 K": {"pure": 103, "with_defects": 58.7}, "with boundaries that limit free paths to 1000 nm, at 300 K": {"pure": 227, "with_defects": 84.1}}, "below_which_half_of_the_heat_is_carried_by_relaxation_times_at_300_K": {"frequency_THz": {"pure": 5.4}, "free_path_nm": {"pure": 280}}, "mean_scattering_rates_of_phonons_at_300_K_per_ns": {"2 THz": {"by_the_defects": 12, "by_their_mass_alone": 5.3, "by_their_bonds_alone": 0.6, "in_the_pure_crystal": 3.2}, "3 THz": {"by_the_defects": 640, "by_their_mass_alone": 76, "by_their_bonds_alone": 3.8, "in_the_pure_crystal": 7.0}, "4 THz": {"by_the_defects": 210, "by_their_mass_alone": 540, "by_their_bonds_alone": 18, "in_the_pure_crystal": 13}, "6 THz": {"by_the_defects": 82, "by_their_mass_alone": 97, "by_their_bonds_alone": 180, "in_the_pure_crystal": 32}, "8 THz": {"by_the_defects": 88, "by_their_mass_alone": 57, "by_their_bonds_alone": 81, "in_the_pure_crystal": 63}, "12 THz": {"by_the_defects": 82, "by_their_mass_alone": 75, "by_their_bonds_alone": 25, "in_the_pure_crystal": 150}}}, "lowest_resonance": {"frequency_THz": 2.9}, "the_guest's_neighbours": [{"to": "3 N", "distance_Å": 2.13, "stretching_constant_eV_per_Å2": 12.5}, {"to": "1 N", "distance_Å": 2.17, "stretching_constant_eV_per_Å2": 10.0}], "Al's_neighbours_in_the_pure_crystal": [{"to": "3 N", "distance_Å": 1.89, "stretching_constant_eV_per_Å2": 9.0}, {"to": "1 N", "distance_Å": 1.9, "stretching_constant_eV_per_Å2": 8.2}], "principal_stiffnesses_against_moving_that_atom_alone_eV_per_Å2": {"Er": [21.5, 26.5, 26.5], "Al in the pure crystal": [20.8, 23.0, 23.0]}}, "HSE06": {"mean_conductivity_at_300_K_W_per_m_K": {"pure": 334, "1e17 per cm³": 330, "1e18 per cm³": 308, "1e19 per cm³": 236, "1e20 per cm³": 111, "1e21 per cm³": 28.6}, "defects_per_cm3_that_lower_it_by": {"a tenth": 1.4e+18, "half": 3.7e+19}, "with_1e20_defects_per_cm3": {"fall_at_300_K_percent": 67, "added_thermal_resistivity_at_300_K_m_K_per_kW": 6.0, "conductivity_at_300_K_with_part_of_the_scattering_W_per_m_K": {"the change of mass alone": 120, "the change of the bonds alone": 181}, "other_conductivities_W_per_m_K": {"across c, at 300 K": {"pure": 342, "with_defects": 110}, "along c, at 300 K": {"pure": 320, "with_defects": 113}, "at 200 K": {"pure": 712, "with_defects": 136}, "at 400 K": {"pure": 216, "with_defects": 92.2}, "at 600 K": {"pure": 127, "with_defects": 68.6}, "with boundaries that limit free paths to 20 nm, at 300 K": {"pure": 36.8, "with_defects": 29.0}, "with boundaries that limit free paths to 100 nm, at 300 K": {"pure": 102, "with_defects": 58.5}, "with boundaries that limit free paths to 1000 nm, at 300 K": {"pure": 224, "with_defects": 83.5}}, "below_which_half_of_the_heat_is_carried_by_relaxation_times_at_300_K": {"frequency_THz": {"pure": 5.3}, "free_path_nm": {"pure": 280}}, "mean_scattering_rates_of_phonons_at_300_K_per_ns": {"2 THz": {"by_the_defects": 14, "by_their_mass_alone": 5.5, "by_their_bonds_alone": 0.71, "in_the_pure_crystal": 3.3}, "3 THz": {"by_the_defects": 650, "by_their_mass_alone": 80, "by_their_bonds_alone": 4.6, "in_the_pure_crystal": 7.1}, "4 THz": {"by_the_defects": 200, "by_their_mass_alone": 530, "by_their_bonds_alone": 23, "in_the_pure_crystal": 14}, "6 THz": {"by_the_defects": 82, "by_their_mass_alone": 94, "by_their_bonds_alone": 180, "in_the_pure_crystal": 32}, "8 THz": {"by_the_defects": 89, "by_their_mass_alone": 58, "by_their_bonds_alone": 81, "in_the_pure_crystal": 65}, "12 THz": {"by_the_defects": 81, "by_their_mass_alone": 75, "by_their_bonds_alone": 24, "in_the_pure_crystal": 150}}}, "lowest_resonance": {"frequency_THz": 2.9}, "the_guest's_neighbours": [{"to": "3 N", "distance_Å": 2.12, "stretching_constant_eV_per_Å2": 13.4}, {"to": "1 N", "distance_Å": 2.17, "stretching_constant_eV_per_Å2": 10.1}], "Al's_neighbours_in_the_pure_crystal": [{"to": "3 N", "distance_Å": 1.89, "stretching_constant_eV_per_Å2": 8.8}, {"to": "1 N", "distance_Å": 1.9, "stretching_constant_eV_per_Å2": 7.9}], "principal_stiffnesses_against_moving_that_atom_alone_eV_per_Å2": {"Er": [21.2, 26.7, 26.7], "Al in the pure crystal": [20.6, 22.8, 22.8]}}, "PBEsol": {"mean_conductivity_at_300_K_W_per_m_K": {"pure": 308, "1e17 per cm³": 305, "1e18 per cm³": 284, "1e19 per cm³": 219, "1e20 per cm³": 104, "1e21 per cm³": 27.0}, "defects_per_cm3_that_lower_it_by": {"a tenth": 1.4e+18, "half": 3.8e+19}, "with_1e20_defects_per_cm3": {"fall_at_300_K_percent": 66, "added_thermal_resistivity_at_300_K_m_K_per_kW": 6.4, "conductivity_at_300_K_with_part_of_the_scattering_W_per_m_K": {"the change of mass alone": 112, "the change of the bonds alone": 169}, "other_conductivities_W_per_m_K": {"across c, at 300 K": {"pure": 314, "with_defects": 102}, "along c, at 300 K": {"pure": 297, "with_defects": 107}, "at 200 K": {"pure": 644, "with_defects": 126}, "at 400 K": {"pure": 201, "with_defects": 86.2}, "at 600 K": {"pure": 118, "with_defects": 64.0}, "with boundaries that limit free paths to 20 nm, at 300 K": {"pure": 35.5, "with_defects": 28.1}, "with boundaries that limit free paths to 100 nm, at 300 K": {"pure": 97.6, "with_defects": 56.1}, "with boundaries that limit free paths to 1000 nm, at 300 K": {"pure": 211, "with_defects": 79.7}}, "below_which_half_of_the_heat_is_carried_by_relaxation_times_at_300_K": {"frequency_THz": {"pure": 5.2}, "free_path_nm": {"pure": 260}}, "mean_scattering_rates_of_phonons_at_300_K_per_ns": {"2 THz": {"by_the_defects": 18, "by_their_mass_alone": 6.7, "by_their_bonds_alone": 0.8, "in_the_pure_crystal": 3.7}, "3 THz": {"by_the_defects": 660, "by_their_mass_alone": 110, "by_their_bonds_alone": 5.3, "in_the_pure_crystal": 7.8}, "4 THz": {"by_the_defects": 160, "by_their_mass_alone": 470, "by_their_bonds_alone": 28, "in_the_pure_crystal": 15}, "6 THz": {"by_the_defects": 77, "by_their_mass_alone": 77, "by_their_bonds_alone": 160, "in_the_pure_crystal": 36}, "8 THz": {"by_the_defects": 94, "by_their_mass_alone": 65, "by_their_bonds_alone": 70, "in_the_pure_crystal": 70}, "12 THz": {"by_the_defects": 73, "by_their_mass_alone": 71, "by_their_bonds_alone": 19, "in_the_pure_crystal": 180}}}, "lowest_resonance": {"frequency_THz": 2.8}, "the_guest's_neighbours": [{"to": "3 N", "distance_Å": 2.12, "stretching_constant_eV_per_Å2": 13.0}, {"to": "1 N", "distance_Å": 2.17, "stretching_constant_eV_per_Å2": 9.9}], "Al's_neighbours_in_the_pure_crystal": [{"to": "3 N", "distance_Å": 1.89, "stretching_constant_eV_per_Å2": 8.8}, {"to": "1 N", "distance_Å": 1.9, "stretching_constant_eV_per_Å2": 7.9}], "principal_stiffnesses_against_moving_that_atom_alone_eV_per_Å2": {"Er": [20.5, 25.6, 25.6], "Al in the pure crystal": [19.6, 21.8, 21.8]}}}, "agreement": "At 300 K, 1e20 of these defects per cm³ lower the mean conductivity by 67% in r²SCAN, 67% in HSE06 and 66% in PBEsol. So the methods agree closely on the added resistivity, whose largest value is 1.07 times the smallest. Beside that of the Al that it replaces, the guest's mean stiffness is 11% higher in r²SCAN, 13% higher in HSE06 and 13% higher in PBEsol. In every method the change of mass alone scatters more than that of the bonds. The lowest resonance is at 2.9 THz in r²SCAN, 2.9 THz in HSE06 and 2.8 THz in PBEsol.", "structure": {"host": {"cell_in_Å": {"r²SCAN": {"a": 3.105, "c": 4.976}, "HSE06": {"a": 3.104, "c": 4.975}, "PBEsol": {"a": 3.113, "c": 4.982}}, "sites_in_r²SCAN": [["Al", "2b", 0.3333, 0.6667, 0.0017], ["N", "2b", 0.3333, 0.6667, 0.3833]], "starting_structure": "a measured one from the Crystallography Open Database"}, "the_guest's_place_in_r²SCAN_as_fractions_of_the_cell": [0.333, 0.666, 0.99], "nearby_atoms_in_r²SCAN_in_Å_from_the_guest_with_x_along_a_and_y_in_the_plane_of_a_and_b": [["Er", 0.0, 0.0, 0.0], ["N", 1.77, -1.02, -0.62], ["N", 0.0, 2.04, -0.62], ["N", -1.77, -1.02, -0.62], ["N", 0.0, 0.0, 2.17], ["N", 0.0, 0.0, -2.95], ["Al", -1.61, -0.93, -2.48], ["Al", 1.61, -0.93, -2.47], ["Al", 0.0, 1.86, -2.47], ["Al", -1.57, 2.75, 0.05], ["Al", 1.6, -2.73, 0.05], ["Al", 3.17, -0.01, 0.05], ["Al", 1.57, 2.75, 0.05], ["Al", -3.17, -0.02, 0.05], ["Al", -1.6, -2.73, 0.05], ["Al", 1.57, -0.91, 2.61], ["Al", 0.0, 1.82, 2.61], ["Al", -1.57, -0.91, 2.61]]}, "notes": {"on all the methods": ["These values are for this defect alone, spread at random, with no clusters or precipitates. The higher concentrations may be far more than the crystal can dissolve.", "The 4f electrons of Er are held in the core, as many as Er³⁺ has.", "Spin–orbit coupling is left out.", "In r²SCAN, the added resistivity at 1e20 per cm³ changes by 1.9% without the finest mesh of wavevectors, by relaxation times, and by 1.6% if the second neighbours' own force constants come from the strain alone.", "The pure crystal's own force constants and scattering rates were calculated once beforehand, in 203 core-hours, which the runs below leave out."]}, "run_times": ["r²SCAN relaxation in VASP, 2 runs (72 to 192 atoms): 430 to 586 s each on 32 vCPUs (AMD EPYC, Intel Xeon).", "r²SCAN relaxation in VASP (72 atoms): 62 s on 16 vCPUs (Intel Xeon).", "r²SCAN force constants in VASP (72 atoms): 1,110 s on 16 vCPUs (Intel Xeon).", "the change in the force constants, and the supercell's stability, 4 runs: 2 s each on 4 vCPUs (AMD EPYC).", "r²SCAN force constants in VASP, 2 runs (192 atoms): 690 to 2,263 s each on 32 vCPUs (AMD EPYC, Intel Xeon).", "the T-matrix, and the Boltzmann equation in phono3py, 3 runs: 186 to 275 s each on 16 vCPUs (AMD EPYC, Intel Xeon).", "the scattering's phase shifts, for any resonances, 3 runs: 66 to 83 s each on 16 vCPUs (AMD EPYC, Intel Xeon).", "HSE06 relaxation in VASP (72 atoms): 1,456 s on 16 vCPUs (AMD EPYC).", "HSE06 force constants in VASP (72 atoms): 6,495 s on 16 vCPUs (AMD EPYC).", "PBEsol relaxation in VASP (72 atoms): 50 s on 16 vCPUs (Intel Xeon).", "PBEsol force constants in VASP (72 atoms): 371 s on 16 vCPUs (AMD EPYC)."]}